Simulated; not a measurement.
{"formula": "Ba2Mg3GaSn4", "space_group": "P-4m2", "property": "electric field gradients and quadrupole couplings", "method": {"name": "r²SCAN", "program": "dft", "known_error": "In our tests on 74 crystals, 83 quadrupole couplings of various elements lay typically 10% from the measured ones, and within 25% four times in five, though small ones can be far off."}, "notes": ["The gradients are for atoms at rest. Vzz is the tensor's principal value of largest size. A coupling is the size of eQVzz/h, for the isotope's tabulated quadrupole moment Q (Stone, IAEA, INDC(NDS)-0833, 2021). A site's number counts its element's sites in the structure's order.", "Spin–orbit coupling is left out, which can move the gradients at and beside Sn. In our tests it moved some heavy elements' by next to nothing, and Bi's in Bi₂Se₃ by over half."], "values": {"sites": {"Ba": {"Vzz_1e21_V_per_m2": 2.32, "asymmetry": 0.72, "isotope": "137Ba", "quadrupole_coupling_size_MHz": 13.2, "highest_NQR_line_MHz": 7.16}, "Mg1": {"Vzz_1e21_V_per_m2": -0.47, "asymmetry": 0.0, "isotope": "25Mg", "quadrupole_coupling_size_MHz": 2.25, "highest_NQR_line_MHz": 0.675}, "Mg2": {"Vzz_1e21_V_per_m2": -0.67, "asymmetry": 0.07, "isotope": "25Mg", "quadrupole_coupling_size_MHz": 3.22, "highest_NQR_line_MHz": 0.966}, "Ga": {"Vzz_1e21_V_per_m2": -3.08, "asymmetry": 0.0, "Vzz_axis": "along c", "isotope": "69Ga", "quadrupole_coupling_size_MHz": 12.7, "highest_NQR_line_MHz": 6.36}, "Sn1": {"Vzz_1e21_V_per_m2": -22.6, "asymmetry": 0.0}, "Sn2": {"Vzz_1e21_V_per_m2": -23.5, "asymmetry": 0.0}, "Sn3": {"Vzz_1e21_V_per_m2": 16.6, "asymmetry": 0.67}}}, "structure": {"cell": {"a": 4.944, "c": 11.789}, "sites": [["Ba", "2g", 0, 0.5, 0.2473], ["Mg", "1a", 0, 0, 0], ["Mg", "2g", 0, 0.5, 0.6321], ["Ga", "1b", 0.5, 0.5, 0], ["Sn", "1c", 0.5, 0.5, 0.5], ["Sn", "1d", 0, 0, 0.5], ["Sn", "2g", 0, 0.5, 0.8718]], "relaxed_in": "r²SCAN", "starting_structure": "a calculated one from the Alexandria database"}, "ground_state": {"method": "r²SCAN", "program": "dft", "energy_above_hull_meV_per_atom": 41, "magnetic_order": "none"}, "notes_on_the_results": {"notes": ["By Löwdin's projections, Ga's p orbital along the axis of Vzz holds 0.72 electrons, and the two across it 0.69 each on average. These counts move charge from anions to cations, so they compare only between sites with like neighbours, and to about 0.03 electron. In our tests an imbalance of under 0.2 electron followed the gradient poorly.", "At Ba, Mg1, Mg2, Sn1, Sn2 and Sn3, a coarser mesh of k-points may change the gradient by up to a quarter, or by 0.04 × 10²¹ V/m² where it is small."]}, "run_times": {"this_property": ["r²SCAN single point with electric field gradients, 2 runs (10 atoms): 16 s (648 k-points) and 21 s (1,440 k-points) on 16 vCPUs (AMD EPYC).", "r²SCAN single point (10 atoms, 294 k-points): 38 s on 4 vCPUs (AMD EPYC).", "Together these used 12 vCPU-minutes."]}}